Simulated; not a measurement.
{"formula": "Sr2DyRuO6", "space_group": "P2_1/c", "property": "orbital make-up of the electronic states", "method": {"name": "r²SCAN, with Löwdin's projections of the states", "program": "our DFT code", "known_error": "In our tests on 61 crystals, our DFT code and VASP agreed within 0.05 eV on a centre and 1 point on a share nine times in ten, but another choice of orbitals often changes a share by 10 to 60% of itself, and typically moves a centre by 0.1 eV, or by 0.3 for an early metal's d and 0.7 for a metal's p."}, "notes": ["Our DFT code projects the states on free atoms' orbitals, made orthogonal by Löwdin's method, and our own script averages over energy, so counts and shares are approximate.", "A shell's centre is the mean energy of the middle 80% of its filled states, over all its element's atoms, and its marks are the means around their 10% and 90% points. Its count includes its share of the bonds, so a formally empty shell has one too.", "What a shell has below the lowest energy that is counted, as in the 2s bands of N, O and F, is left out, so its count can be short.", "Energies are from the valence-band top, and states are counted down to −12 eV. A shell may have gaps between its marks, so its centre is a mean and needn't be a level. Weight in a distant band can pull a mark far out, and the centre too.", "The shares of the highest filled and the lowest empty state are means over any states that are degenerate with them. Those within 0.3 eV can differ, since a flatter band nearby can outweigh that state.", "The rest of the states lies in shells that aren't named, such as most elements' outer s, or in no orbital, as between the atoms. Most metals' empty p shells aren't projected on, so their neighbours' counts and shares take in part of that weight.", "The empty d shell of Sr is projected on for the shares, and not for the counts.", "The d shells of Sr and Dy are wide enough to take in part of the neighbours' states, so their weight in the filled states can be too high.", "The remaining notes are on the crystal's structure and ground state.", "Dy is calculated as trivalent, with its 4f electrons held in the core, so their moment and levels are left out. Its PAW file is pslibrary's, regenerated with an added f projector that was set by agreement with VASP.", "r²SCAN can choose the wrong magnetic order, or give one to a crystal that really has none."], "caution": "The crystal's structure or ground state is in some doubt; see the notes after the results.", "values": {"filled_shells": {"Dy 5d": {"electrons_per_atom": 1.4, "centre_eV": -3.06, "lower_mark_eV": -5.3, "upper_mark_eV": -1.4}, "Ru 4d": {"electrons_per_atom": 5.5, "centre_eV": -4.17, "lower_mark_eV": -5.6, "upper_mark_eV": -0.3}, "O 2p": {"electrons_per_atom": 5.0, "centre_eV": -2.5, "lower_mark_eV": -4.9, "upper_mark_eV": -0.9}}, "shares_within_0.3_eV_of_the_valence_band_top_percent": {"O 2p": 55, "Ru 4d": 38, "Sr 4d": 3, "Dy 5d": 1, "the rest": 3}, "shares_within_0.3_eV_of_the_conduction_band_bottom_percent": {"Ru 4d": 66, "O 2p": 21, "Dy 5d": 9, "Sr 4d": 3, "the rest": 2}, "shares_of_the_highest_filled_state_percent": {"O 2p": 56, "Ru 4d": 38, "Sr 4d": 3, "Dy 5d": 1, "the rest": 2}, "shares_of_the_lowest_empty_state_percent": {"Ru 4d": 69, "O 2p": 15, "Dy 5d": 12, "Sr 4d": 3, "the rest": 2}}, "structure": {"cell": {"a": 5.767, "b": 5.808, "c": 9.972, "beta": 124.99}, "sites": [["Sr", "4e", 0.2583, 0.0336, 0.7508], ["Dy", "2a", 0, 0, 0], ["Ru", "2d", 0.5, 0, 0.5], ["O", "4e", 0.1945, 0.0174, 0.2667], ["O", "4e", 0.2693, 0.6998, 0.0375], ["O", "4e", 0.3423, 0.2301, 0.0392]], "relaxed_in": "r²SCAN", "starting_structure": "a calculated one from the Materials Project"}, "ground_state": {"method": "r²SCAN", "program": "our DFT code", "energy_above_hull_meV_per_atom": 0, "magnetic_order_without_4f_moments": "antiferromagnetic"}, "notes_on_the_results": {"notes": ["The remaining notes are on the crystal's structure and ground state.", "Without a U, the gap in r²SCAN of a compound with moments on an open d shell can be several times too narrow.", "The ground state leaves out spin–orbit coupling, which is strong on Ru, and can change or remove the moments, and with them the order and any gap."]}, "run_times": {"this_property": ["Our DFT code, r²SCAN single point with density of states, 2 runs (20 atoms, 75 k-points, 700-point k-mesh for the density of states, spin-polarised): 2.1 to 2.5 min each on 16 vCPUs (AMD EPYC).", "Of these, the runs added for the analysis of the shells (methods run: r²SCAN) used 41 vCPU-minutes.", "Of these, the runs added for the analysis of the band edges (methods run: r²SCAN) used 34 vCPU-minutes.", "A calculation may also rest on runs that weren't added for it."]}}